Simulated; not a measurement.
{"formula": "Ba3Lu2O5Se", "space_group": "P4/mmm", "property": "orbital make-up of the electronic states", "method": {"name": "r²SCAN, with Löwdin's projections of the states", "program": "our DFT code", "known_error": "In our tests on 61 crystals, our DFT code and VASP agreed within 0.05 eV on a centre and 1 point on a share nine times in ten, but another choice of orbitals often changes a share by 10 to 60% of itself, and typically moves a centre by 0.1 eV, or by 0.3 for an early metal's d and 0.7 for a metal's p."}, "notes": ["Our DFT code projects the states on free atoms' orbitals, made orthogonal by Löwdin's method, and our own script averages over energy, so counts and shares are approximate.", "A shell's centre is the mean energy of the middle 80% of its filled states, over all its element's atoms, and its marks are the means around their 10% and 90% points. Its count includes its share of the bonds, so a formally empty shell has one too.", "What a shell has below the lowest energy that is counted, as in the 2s bands of N, O and F, is left out, so its count can be short.", "Energies are from the valence-band top, and states are counted down to −12 eV, or −17 for Ba 5p. A shell may have gaps between its marks, so its centre is a mean and needn't be a level. Weight in a distant band can pull a mark far out, and the centre too.", "The shares of the highest filled and the lowest empty state are means over any states that are degenerate with them. Those within 0.3 eV can differ, since a flatter band nearby can outweigh that state.", "The rest of the states lies in shells that aren't named, such as most elements' outer s, or in no orbital, as between the atoms. Most metals' empty p shells aren't projected on, so their neighbours' counts and shares take in part of that weight.", "The empty d shell of Ba is projected on for the shares, and not for the counts.", "The d shells of Ba and Lu are wide enough to take in part of the neighbours' states, so their weight in the filled states can be too high.", "r²SCAN puts Lu's filled 4f levels too high, so their centre is too shallow.", "These states are calculated without spin–orbit coupling, which would split Ba 5p, Lu 4f and Se 4p.", "The remaining notes are on the crystal's structure and ground state.", "The gap in r²SCAN is typically 20 to 30% too narrow, by our tests."], "structure": {"cell": {"a": 4.326, "c": 11.508}, "sites": [["Ba", "1a", 0, 0, 0], ["Ba", "2g", 0, 0, 0.3451], ["Lu", "2h", 0.5, 0.5, 0.1802], ["O", "1c", 0.5, 0.5, 0], ["O", "4i", 0, 0.5, 0.2031], ["Se", "1d", 0.5, 0.5, 0.5]], "relaxed_in": "r²SCAN", "starting_structure": "a calculated one, made by putting other elements into a structure from the Materials Project or the Crystallography Open Database and relaxing it with the learned potential PET-OMat"}, "values": {"filled_shells": {"Ba 5p": {"electrons_per_atom": 5.9, "centre_eV": -11.97, "lower_mark_eV": -12.7, "upper_mark_eV": -11.0}, "Lu 5d": {"electrons_per_atom": 1.4, "centre_eV": -2.87, "lower_mark_eV": -4.2, "upper_mark_eV": -1.6}, "Lu 4f": {"electrons_per_atom": 14.0, "centre_eV": -2.22, "lower_mark_eV": -2.8, "upper_mark_eV": -1.6}, "O 2p": {"electrons_per_atom": 5.1, "centre_eV": -2.41, "lower_mark_eV": -3.6, "upper_mark_eV": -1.1}, "Se 4p": {"electrons_per_atom": 5.3, "centre_eV": -0.83, "lower_mark_eV": -1.7, "upper_mark_eV": -0.2}}, "shares_within_0.3_eV_of_the_valence_band_top_percent": {"Se 4p": 78, "O 2p": 9, "Ba 5d": 8, "Lu 4f": 2, "the rest": 3}, "shares_within_0.3_eV_of_the_conduction_band_bottom_percent": {"Ba 5d": 73, "Lu 5d": 5, "O 2p": 4, "the rest": 18}, "shares_of_the_highest_filled_state_percent": {"Se 4p": 79, "O 2p": 12, "Ba 5d": 5, "Lu 4f": 2, "the rest": 3}, "shares_of_the_lowest_empty_state_percent": {"Ba 5d": 72, "Lu 5d": 5, "O 2p": 2, "the rest": 21}}, "ground_state": {"method": "r²SCAN", "program": "our DFT code", "energy_above_hull_meV_per_atom": 0, "magnetic_order": "none"}, "notes_on_the_results": {"notes": ["The highest energy at which Ba 5p holds most of the states is −11.14 eV, and the next band begins 0.25 eV above that."]}, "run_times": {"this_property": ["Our DFT code, r²SCAN single point with density of states, 2 runs (11 atoms, 108 k-points, 845-point k-mesh for the density of states): 18 to 24 s each on 16 vCPUs (Intel Xeon).", "Of these, the runs added for the analysis of the shells (methods run: r²SCAN) used 4.8 vCPU-minutes.", "Of these, the runs added for the analysis of the band edges (methods run: r²SCAN) used 6.4 vCPU-minutes.", "A calculation may also rest on runs that weren't added for it."]}}